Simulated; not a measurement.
{"formula": "MnAl2Te4", "space_group": "I-4", "property": "phonon spectrum", "method": {"name": "harmonic phonons by finite displacements in r²SCAN+rVV10", "program": "The DFT code for the forces and phonopy 4.13 for the interpolation, with our own scripts for the force constants and sums", "known_error": "In our tests of r²SCAN on magnetic insulators, mostly with a U, the highest optical frequency at Γ, without any longitudinal shift, was typically 1% from the measured one and at worst 35% (17 crystals), and the entropy, which lacks the spins' part, up to 22% too low (4)."}, "notes": ["The force constants are from frozen waves at 8 distinct wavevectors, on a superlattice that is at least 12 Å across.", "Its magnetic state has less symmetry than its space group, as has any distortion that comes with it, which can split modes, and where it makes two kinds of one named point, the softer is listed.", "The LO–TO splitting is from Born charges and ε∞ found by perturbation theory with PBEsol+U, on the crystal as relaxed in PBEsol+U, with a U of 3.9 eV on Mn, so the longitudinal modes and the highest frequency are less sure than the rest.", "The optical frequencies at Γ are without the shift of the longitudinal modes.", "The sums over the modes are given whether or not the crystal survives to each temperature, and leave out anharmonicity, thermal expansion and the spins' part.", "An instability between the calculated wavevectors could be missed, as could a weak one to a uniform strain.", "The Debye temperature is that of a Debye spectrum with the same mean frequency, and can lie far from the usual one, which rests on the sound waves.", "The dispersion's lines are in the reciprocal axes of the conventional cell, and run from Γ up to the wave that doubles the primitive cell. A point with * is interpolated, which is least sure for the lowest branches, and can make a real mode imaginary. At ζ = 0 the longitudinal modes have their shift for that direction. The moments make some equivalent directions unlike. Each line is only one of those, and its indices don't say which.", "Wavevectors q are in the reciprocal axes of the conventional cell.", "The values leave out spin–orbit coupling.", "The remaining notes are on the crystal's structure and ground state.", "Without a U, the gap in r²SCAN+rVV10 of a compound with moments on an open d shell can be several times too narrow.", "With spin–orbit coupling a gap in r²SCAN+rVV10 is usually too narrow, so it needn't be nearer the real one than the gap without.", "r²SCAN+rVV10 can choose the wrong magnetic order, or give one to a crystal that really has none."], "values": {"has_imaginary_modes": false, "highest_frequency_cm-1": 340, "optical_frequencies_at_gamma_cm-1": [59, 59, 79, 86, 86, 95, 99, 129, 145, 186, 186, 195, 269, 290, 290, 319, 319, 325], "highest_longitudinal_frequency_at_gamma_cm-1": 334, "frequencies_at_zone_boundary_cm-1": {"q = (1/2, 1/2, 0)": [37, 44, 46, 50, 55, 57, 76, 80, 97, 118, 134, 138, 186, 188, 196, 269, 302, 304, 315, 323, 339], "q = (1/2, 0, 1/2)": [39, 48, 54, 58, 67, 73, 75, 85, 94, 106, 120, 138, 188, 190, 192, 270, 288, 307, 311, 324, 339], "q = (0, 0, 1)": [48, 48, 57, 57, 59, 68, 68, 74, 78, 103, 130, 144, 186, 186, 196, 283, 283, 294, 329, 340, 340]}, "dispersion_cm-1": {"(ζ, 0, 0)": {"ζ = 0": [0, 0, 0, 59, 59, 79, 86, 86, 95, 99, 129, 145, 186, 192, 195, 269, 290, 298, 319, 325, 334], "ζ = 1/4*": [27, 31, 40, 55, 63, 72, 83, 86, 94, 100, 127, 143, 187, 192, 193, 268, 289, 301, 318, 322, 335], "ζ = 1/2*": [42, 47, 53, 57, 65, 74, 78, 85, 91, 105, 122, 137, 188, 190, 193, 270, 288, 307, 311, 324, 339], "ζ = 3/4*": [46, 53, 54, 60, 63, 69, 72, 76, 84, 107, 128, 137, 187, 190, 193, 279, 285, 297, 321, 333, 340], "ζ = 1": [48, 48, 57, 57, 59, 68, 68, 74, 78, 103, 130, 144, 186, 186, 196, 283, 283, 294, 329, 340, 340]}, "(ζ, ζ, 0)": {"ζ = 0": [0, 0, 0, 59, 59, 79, 86, 86, 95, 99, 129, 145, 186, 192, 195, 269, 290, 298, 319, 325, 334], "ζ = 1/8*": [18, 23, 31, 58, 60, 74, 84, 86, 94, 100, 128, 144, 186, 191, 195, 268, 290, 299, 320, 323, 333], "ζ = 1/4*": [32, 43, 51, 56, 57, 67, 77, 83, 94, 104, 130, 141, 187, 192, 193, 267, 292, 303, 317, 325, 332], "ζ = 3/8*": [40, 47, 50, 52, 57, 62, 68, 83, 95, 112, 134, 139, 187, 190, 194, 269, 297, 308, 313, 324, 336], "ζ = 1/2": [37, 44, 46, 50, 55, 57, 76, 80, 97, 118, 134, 138, 186, 188, 196, 269, 302, 304, 315, 323, 339]}, "(0, 0, ζ)": {"ζ = 0": [0, 0, 0, 59, 59, 80, 86, 86, 95, 99, 129, 145, 186, 186, 199, 290, 290, 290, 319, 319, 331], "ζ = 1/4*": [16, 16, 24, 59, 59, 77, 84, 84, 91, 102, 131, 144, 186, 186, 199, 288, 288, 291, 323, 323, 331], "ζ = 1/2*": [30, 30, 46, 59, 59, 71, 78, 78, 85, 105, 133, 141, 186, 186, 198, 285, 285, 292, 330, 330, 330], "ζ = 3/4*": [42, 42, 58, 58, 59, 69, 71, 71, 80, 104, 131, 143, 186, 186, 196, 284, 284, 294, 329, 337, 337], "ζ = 1": [48, 48, 57, 57, 59, 68, 68, 74, 78, 103, 130, 144, 186, 186, 196, 283, 283, 294, 329, 340, 340]}}, "density_of_states": {"bin_width_cm-1": 20, "percent_of_modes": [0, 4, 16, 15, 8, 4, 9, 1, 0, 14, 0, 0, 0, 4, 6, 7, 10, 0]}, "mean_frequency_cm-1": 160, "mean_frequency_by_element_cm-1": {"Mn": 155, "Al": 279, "Te": 101}, "debye_temperature_of_the_mean_frequency_K": 307, "widest_gap_cm-1": 68, "branch_groups": [{"branches": 12, "range_cm-1": [0, 145], "kinetic_energy_percent": {"Te": 87}}, {"branches": 3, "range_cm-1": [186, 199], "kinetic_energy_percent": {"Mn": 70, "Te": 30}}, {"branches": 6, "range_cm-1": [267, 340], "kinetic_energy_percent": {"Al": 88, "Te": 12}}], "zero_point_energy_meV_per_atom": 29.7, "vibrational_free_energy_meV_per_atom": {"50 K": 28, "100 K": 22, "200 K": -1, "298 K": -36, "600 K": -185, "1000 K": -442}, "vibrational_entropy_J_per_K_mol_atoms": {"50 K": 6.8, "100 K": 16.0, "200 K": 29.3, "298 K": 38.4, "600 K": 55.2, "1000 K": 67.8}, "isochoric_heat_capacity_J_per_K_mol_atoms": {"50 K": 10.0, "100 K": 16.4, "200 K": 21.7, "298 K": 23.3, "600 K": 24.5, "1000 K": 24.8}, "isochoric_specific_heat_at_298_K_J_per_g_K": 0.264, "mean_on_site_force_constant_N_per_m": {"Mn": 89, "Al": 134, "Te": 109}, "rms_displacement_along_one_axis_at_298_K_Å": {"Mn": 0.128, "Al": 0.117, "Te": 0.117}, "rms_displacement_along_one_axis_at_0_K_Å": {"Mn": 0.052, "Al": 0.055, "Te": 0.042}, "rms_displacement_by_axis_at_298_K_Å": {"Mn": {"c": 0.135, "perpendicular to c": 0.125}, "Al": {"c": 0.113, "perpendicular to c": 0.119}, "Te": {"c": 0.117, "perpendicular to c": 0.117}}}, "structure": {"cell": {"a": 6.11, "c": 11.792}, "sites": [["Mn", "2a", 0, 0, 0], ["Al", "2b", 0, 0, 0.5], ["Al", "2c", 0, 0.5, 0.25], ["Te", "8g", 0.2322, 0.2529, 0.6342]], "relaxed_in": "r²SCAN+rVV10", "starting_structure": "a calculated one from the Alexandria database"}, "ground_state": {"method": "r²SCAN+rVV10", "program": "dft", "energy_above_hull_meV_per_atom": 0, "magnetic_order": "antiferromagnetic"}, "notes_on_the_results": {"notes": ["The zone's boundary is listed only where a wave doubles the cell. The softest mode there has 79% of its kinetic energy on Te and 12% on Mn.", "The forces are those of its calculated antiferromagnetic order at 0 K."]}, "run_times": {"this_property": ["r²SCAN+rVV10 single point, 190 runs (spin-polarised): from 13 s (14 atoms, 96 k-points) to 2.5 min (28 atoms, 48 k-points) on 16 vCPUs, summing to 2.3 h.", "PBEsol+U single point (14 atoms, 24 k-points, spin-polarised): 16 s on 4 vCPUs (AMD EPYC).", "PBEsol+U single point (14 atoms, 90 k-points, spin-polarised): 27 s on 16 vCPUs (AMD EPYC).", "PBEsol+U relaxation (14 atoms, 24 k-points, spin-polarised, 5 steps): 15 s on 16 vCPUs (AMD EPYC).", "PBEsol+U single point with band energies, 3 runs (14 atoms, 90 k-points, spin-polarised): from 23 s (bands at 15 k-points) to 51 s (bands at 113 k-points) on 16 vCPUs (AMD EPYC), summing to 1.7 min.", "PBEsol+U DFPT permittivity and Born charges with their ground state (14 atoms, 40 k-points, 90-point k-mesh for the density and further k-points of its own for the field's response, spin-polarised): 3.0 min on 16 vCPUs (AMD EPYC).", "phonopy, phonon spectrum and thermal properties from given force constants (7 atoms): 3 s on 4 vCPUs (Intel Xeon).", "phonopy, phonon density of states from given force constants (7 atoms): 2 s on 4 vCPUs (Intel Xeon).", "phonopy, phonon dispersion from given force constants (7 atoms): 2 s on 4 vCPUs (Intel Xeon).", "Together these used 39 vCPU-hours."]}}